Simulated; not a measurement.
{"formula": "Fe2MnGa", "space_group": "P4/mmm", "property": "Bader charges", "method": {"name": "r²SCAN, with Bader's analysis of the density", "program": "our DFT code", "known_error": "In our tests on over 100 crystals, our DFT code's and VASP's mean charges of an element differed by 0.01 e in the median, and by about 0.3 e at most, in perchlorates, where our DFT code's match a calculation with all the electrons."}, "notes": ["A Bader charge is not an oxidation state: in a salt it's usually smaller, and in an alloy it also counts how the atoms share the space.", "Our own script averages the atoms' charges, and gives any maximum of the density on a bond between two like atoms of a non-metal or metalloid to those atoms.", "Electrons between the atoms, as in an electride, count as an atom's unless the density has a maximum there.", "The remaining notes are on the crystal's structure and ground state.", "r²SCAN puts the magnetic metals Cr, Fe and Co too low in energy beside many of their compounds, so one that has been made can seem unstable, most of all where that element is among its competing phases.", "r²SCAN can give a metal moments that are too large, or that the real one lacks, and can choose the wrong order."], "values": {"mean_charges_e": {"Fe": -0.03, "Mn": 0.29, "Ga": -0.22}, "mean_basin_volumes_Å3": {"Fe": 12.4, "Mn": 11.7, "Ga": 13.9}}, "structure": {"cell": {"a": 3.588, "c": 3.919}, "sites": [["Fe", "2e", 0, 0.5, 0.5], ["Mn", "1a", 0, 0, 0], ["Ga", "1c", 0.5, 0.5, 0]], "relaxed_in": "r²SCAN", "starting_structure": "a calculated one from the Open Quantum Materials Database"}, "ground_state": {"method": "r²SCAN", "program": "our DFT code", "energy_above_hull_meV_per_atom": 30, "magnetic_order": "ferromagnetic"}, "run_times": {"this_property": ["Our DFT code, r²SCAN single point with Bader charges (4 atoms, 4,056 k-points, spin-polarised): 63 s on 4 vCPUs (AMD EPYC)."]}}